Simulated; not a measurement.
{"formula": "KSmIn2I6", "space_group": "R3", "property": "band gap", "method": {"name": "HSE06, without phonons or spin–orbit coupling, but for the values that name the coupling", "program": "our DFT code", "known_error": "In our tests on six semiconductors with 4f electrons in the core, HSE06's gap was narrower than the measured one, mostly an edge of absorption, by 0.35 eV on average and by up to 0.6."}, "notes": ["Real 4f levels can lie within the gap, and absorb light below it.", "Coordinates of k are in the reciprocal axes of the conventional cell.", "The remaining notes are on the crystal's structure and ground state.", "Sm is calculated as trivalent, with its 4f electrons held in the core, so their moment and levels are left out. Its PAW file is pslibrary's, regenerated with an added f projector that was set by agreement with VASP.", "Sm's empty 4f level may really lie below the conduction band, and narrow the gap.", "The ground state's values with spin–orbit coupling are our DFT code's without it, plus the changes that VASP finds in r²SCAN, since our DFT code can't add it with our PAW files that hold 4f electrons in the core."], "caution": "The crystal's structure or ground state is in some doubt; see the notes after the results.", "structure": {"cell": {"a": 8.614, "c": 21.062}, "sites": [["K", "3a", 0, 0, 0], ["Sm", "3a", 0, 0, 0.4858], ["In", "3a", 0, 0, 0.2788], ["In", "3a", 0, 0, 0.7961], ["I", "9b", 0.0121, 0.3944, 0.2306], ["I", "9b", 0.0503, 0.6627, 0.0605]], "relaxed_in": "r²SCAN+rVV10", "starting_structure": "a calculated one from the Alexandria database"}, "values": {"band_gap_eV": 3.08, "gap_type": "indirect", "valence_top_at": "Γ", "conduction_bottom_at": "zone-boundary point k = (0.5, 0, 0.5)", "least_direct_gap_eV": 3.16, "least_direct_gap_at": "Γ", "band_gap_with_spin_orbit_eV": 3.01, "least_direct_gap_with_spin_orbit_eV": 3.08}, "ground_state": {"method": "r²SCAN+rVV10", "program": "our DFT code", "energy_above_hull_meV_per_atom": 63, "band_gap_eV": 2.63, "band_gap_with_spin_orbit_eV": 2.56, "magnetic_order_without_4f_moments": "none"}, "notes_on_the_results": {"notes": ["The gap with spin–orbit coupling is HSE06's, less the 0.07 eV that the coupling takes from the gap in VASP's r²SCAN on this structure. That is only an estimate. The least direct gap with it is estimated in the same way. The coupling can't be added in our DFT code, since our PAW files with 4f electrons in the core are only scalar-relativistic.", "The remaining notes are on the crystal's structure and ground state.", "The crystal's relaxation moved far from the starting structure."]}, "run_times": {"this_property": ["Our DFT code, HSE06 single point with band energies (10 atoms, 3×3×3 k-mesh, bands at 3 k-points): 2.2 min on 16 vCPUs (Intel Xeon)."]}}